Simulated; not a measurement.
{"fragment": "NO", "formula": "NO", "face": "IrAl(110)", "about": "Part of a network of reactions for the thermal atomic layer deposition of IrAl on itself. The slab was cut from the crystal at rev-vdW-DF2's lattice (a = 3.006 Å), and is 6.5 Å thick, with its lowest 50% of atoms held and Al and Ir outermost. In rev-vdW-DF2 it had the lowest surface energy, by only 1 to 3%, of 8 endings of 5 low-index faces that aren't polar, each in its smallest cell, at chemical potentials midway between those of the film's equilibria with its two neighbouring solids. In rev-vdW-DF2's tests of this slab with Cl, CO and an adatom, a finer k-mesh than the energies' moved an energy of adsorption by up to 0.04 eV (2.2%), a wider cell (where the site was the same) by 0.02 eV (1.0%), and more held layers by 0.08 eV (4.1%), where the percentages are of those energies' mean size.", "method": "Plane-wave PAW DFT. rev-vdW-DF2 made the structures and vibrations, from starts that learned potentials proposed, and r²SCAN+rVV10, optB88-vdW and RPBE are single points on those structures. optB88-vdW is close kin to rev-vdW-DF2, so their agreement shows little, and RPBE has no dispersion, so it binds large fragments too weakly. A star marks what is adsorbed. Each fragment is alone in its cell on a clean face, where a film that grows is crowded and rough. Energies are electronic, with no zero-point energy unless they say so. The slab is Al32Ir32, with its lowest 32 atoms held, in a cell of 1.02 nm² by 22.5 Å, with a dipole correction. Its k-mesh is 2×2 shifted for structures and 3×3 for energies, which are extrapolated from a Gaussian smearing of 0.2 eV. Each energy had a search for lower electronic states. rev-vdW-DF2's also tested for a magnet, and the other methods have spin only where it found one. Free molecules and solids were relaxed in rev-vdW-DF2 too, in cells and meshes of their own, and each method has one cutoff for them and the slab. Atoms count as bonded within 1.22 times the sum of their covalent radii plus 0.1 Å, and hollows of different stacking aren't told apart. Wavenumbers are with the slab held still, so by the reduced mass the stretch of a bond to one of its atoms is too low, by up to about half where that atom is much the lighter.", "search": "The learned potential PET-MAD relaxed 40 starts, which were made by docking it at random sites. It then tried 16 changes to the lowest. Another learned potential relaxed 48 more starts. DFT relaxed 5 of the proposed structures.", "known_errors": ["Against 9 binding energies of H, O and small molecules on Ru, Rh and Ir, derived from measurements, the mean absolute error was 0.33 eV (29% of the mean size) in rev-vdW-DF2, 0.49 (43%) in r²SCAN+rVV10, 0.33 (29%) in optB88-vdW and 0.29 (25%) in RPBE. In rev-vdW-DF2, all of them were too strong. RPBE's error is mostly that of NH₃ and two alkanes, which it binds too weakly or not at all. In rev-vdW-DF2, 7 differences between them of over 0.2 eV (0.61 on average) were 25% off, and 100% had the right sign. So rev-vdW-DF2 missed our pass mark (0.2 eV and 25%, with differences under 50% off and 85% right in sign). Trends between faces are barely tested. No measured case had a halogen, a precursor or a large ligand, or was on Mo or a compound.", "A random 75 early fragments were searched again, about three times as hard and from another seed. In rev-vdW-DF2 that found a state over 0.1 eV lower (3% of a mean formation energy) in 6 of them, by at most 0.8 eV. The larger ones among them had had about 50 to 65 starts on PET-MAD, where later ones have 112."], "adsorption_energy_eV": {"reaction": "NO(g) → NO*", "unpaired_electrons_in_the_gas": 1, "rev-vdW-DF2": -2.01, "r²SCAN+rVV10": -2.02, "optB88-vdW": -1.91, "RPBE": -1.58, "range": "0.44 eV, 23% of their mean size (0.11 eV without RPBE)", "signs": "agree"}, "formation_energy_eV": {"reaction": "NH3(g) + H2O(g) → NO* + 2.5 H2(g)", "rev-vdW-DF2": 2.21, "r²SCAN+rVV10": 2.43, "optB88-vdW": 2.19, "RPBE": 2.52, "range": "0.33 eV, 14% of their mean size (0.24 eV without RPBE)", "signs": "agree"}, "desorption": {"about": "Whole, by detailed balance with an ideal gas, assuming that every collision sticks with no barrier, on 15 sites a nm². It may react sooner. The adsorbate's atoms vibrate harmonically on a rigid slab, with imaginary modes and those under 50 cm⁻¹ raised to that, which understates the entropy of what is loosely bound.", "°C": [200, 300, 400], "rev-vdW-DF2_zero_point_change_on_adsorbing_eV": 0.08, "free_energy_of_adsorption_at_10_Pa_eV": {"rev-vdW-DF2": [-0.81, -0.57, -0.34], "r²SCAN+rVV10": [-0.83, -0.59, -0.35], "optB88-vdW": [-0.71, -0.47, -0.23], "RPBE": [-0.38, -0.14, 0.09]}, "log10_rate_constant_per_s": {"rev-vdW-DF2": [-4.4, -0.9, 1.6], "r²SCAN+rVV10": [-4.6, -1.0, 1.4], "optB88-vdW": [-3.4, 0.0, 2.3], "RPBE": [0.1, 2.9, 4.8], "range": [4.7, 3.9, 3.4], "range_without_RPBE": [1.2, 1.0, 0.9]}}, "in_rev-vdW-DF2": {"bonded": "N to 1 Ir", "bonds_to_the_slab_Å": {"N1–Ir(s)": [1.78]}, "own_bonds_Å": {"N1–O2": 1.16}, "bader_charge_e": -0.27, "bader_charges_e": {"N1": 0.07, "O2": -0.34}, "work_function_eV": {"clean": 5.22, "with_it": 5.04}, "d_band_centre_of_the_bonded_atoms_when_clean_eV": -1.69, "largest_move_of_a_slab_atom_Å": 0.31, "wavenumbers_cm-1": "56 62 373 391 508 1806", "poses_and_their_eV_above_it_on_the_structures_mesh": [["N to 1 Ir", 0.0], ["N to 2 Al and 1 Ir; O to 1 Al and 1 Ir", 0.21], ["N to 2 Ir", 0.28], ["N to 1 Al and 2 Ir; O to 1 Al", 0.28], ["N to 1 Al and 2 Ir", 0.29]], "structure_Å": "N1 0.00 0.00 1.85; O2 0.00 0.00 3.01; Ir(s) 0.00 0.00 0.06"}, "run_times": ["a search for a fragment's poses with the learned potential PET-MAD (66 atoms): 116 s on 16 vCPUs (Intel Xeon).", "relaxations with a learned potential, and not DFT (66 atoms): 5 s on one shared H100.", "rev-vdW-DF2 relaxation of a slab, 6 runs (64 to 66 atoms): 18 to 171 s each on 16 vCPUs (AMD EPYC, Intel Xeon).", "rev-vdW-DF2 single point on a slab, with a search for lower electronic states, 3 runs (64 to 66 atoms): 18 to 173 s each on 16 vCPUs (AMD EPYC).", "r²SCAN+rVV10 single point on a slab, with a search for lower electronic states, 2 runs (64 to 66 atoms): 67 to 548 s each on 16 vCPUs (AMD EPYC, Intel Xeon).", "optB88-vdW single point on a slab, with a search for lower electronic states, 2 runs (64 to 66 atoms): 24 to 191 s each on 16 vCPUs (AMD EPYC, Intel Xeon).", "RPBE single point on a slab, with a search for lower electronic states, 2 runs (64 to 66 atoms): 18 to 20 s each on 16 vCPUs (AMD EPYC).", "rev-vdW-DF2 force constants of an adsorbate by finite differences in the DFT code (66 atoms): 149 s on 16 vCPUs (Intel Xeon)."]}